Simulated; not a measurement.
{"formula": "Rb2PaI4Br2", "space_group": "C2/m", "property": "relaxed structure and formation energy", "method": {"name": "r²SCAN+rVV10", "program": "dft", "known_error": "On compounds of Pa to Cm in our tests, with or without rVV10, it missed over 50 measured formation enthalpies by 0.07 to 0.08 eV per atom and 147 volumes by 2.2% on average. Its competing phases and elements may have used any of our builds. Put on one zero, their energies agreed within 0.13 meV per atom in nine of ten, but about one magnetic run in fifty ended in another state."}, "notes": ["The values with spin–orbit coupling rest on a further run, with no atom moved and the spins started along c. All the others leave it out. With Pa to Cm we haven't tested the coupling's effect on the formation energy against measurement, and it can differ much between functionals and between programs.", "The hull is built from a list of measured and predicted phases of these elements, in the same method. Most of those were relaxed by a learned potential and then loosely by DFT, which in a few left the potential's cell as it was.", "In our tests the cohesive energies of Th to Cm missed by up to 1 eV per atom.", "Our list of phases has no other structure of this formula, so none was compared.", "Few compounds of Pa have been made, so a missing competing phase is likelier than usual.", "A partly filled 5f shell has several states in r²SCAN, and a calculation can end in one that is up to 0.1 eV per atom above the lowest, with another gap and another ranking of the magnetic orders.", "The moments on protactinium are the spins alone, without the orbital moment, which opposes the spin and is usually as large or larger. The real moments on protactinium, and their order, may be quite different, or they may vanish.", "Protactinium has no stable isotope, so this crystal is radioactive.", "Its gap is called direct or indirect in the zone of the magnetic cell, which is twice as large as the crystal's primitive cell and folds its bands. r²SCAN puts the filled 5f levels of protactinium too high and the empty ones too low, so the real gap may be much wider than r²SCAN's, as it was by 1.5 to 2 eV in our tests of three dioxides.", "With spin–orbit coupling a gap in r²SCAN+rVV10 is usually too narrow, so it needn't be nearer the real one than the gap without.", "r²SCAN+rVV10 can choose the wrong magnetic order, or give one to a crystal that really has none."], "caution": "Some of these results are doubtful; see the notes after them.", "values": {"formation_energy_eV_per_atom": -1.597, "energy_above_hull_meV_per_atom": 6, "cohesive_energy_eV_per_atom": 3.52, "band_gap_eV": 1.18, "gap_is_direct": true, "least_direct_gap_eV": 1.18, "density_g_per_cm3": 4.73, "volume_Å3_per_atom": 41.76, "magnetic_order": "antiferromagnetic", "kind_of_order_is_decided_in_this_method": false, "net_moment_μB_per_formula_unit": 0.0, "formation_energy_with_spin_orbit_eV_per_atom": -1.587, "band_gap_with_spin_orbit_eV": 0.99, "dimensions_of_bonding": 3, "is_polar": false, "nearest_neighbours_Å": {"Pa–Br": 2.77, "Pa–I": 3.04, "Rb–Br": 3.46}, "neighbours": {"Rb": "3 Br (1 at 3.46 and 2 at 4.17 Å) and 8 I at 3.85 to 4.19 Å [1 more Br at 4.98 Å]", "Pa": "2 Br at 2.77 Å and 4 I at 3.04 Å [PaBr₂I₄ octahedron]", "I": "1 Pa at 3.04 Å and 4 Rb at 3.85 to 4.19 Å", "Br": "1 Pa at 2.77 Å and 3 Rb (1 at 3.46 and 2 at 4.17 Å)"}, "lowest_mixture_of_other_formulas": [{"formula": "Rb2PaI6", "space_group": "P2_1/c", "share_of_atoms": 0.667, "formation_energy_eV_per_atom": -1.455, "structure_is_by_analogy": true}, {"formula": "Rb2PaBr6", "space_group": "P2_1/c", "share_of_atoms": 0.333, "formation_energy_eV_per_atom": -1.897, "structure_is_from": "Alexandria"}], "energy_above_that_mixture_meV_per_atom": 6}, "structure": {"cell": {"a": 13.688, "b": 8.317, "c": 8.442, "beta": 128.54}, "sites": [["Rb", "4i", 0.2486, 0, 0.7736], ["Pa", "2a", 0, 0, 0], ["I", "8j", 0.0384, 0.2556, 0.2909], ["Br", "4i", 0.2533, 0, 0.1886]], "relaxed_in": "r²SCAN+rVV10", "before_relaxation": {"source": "a calculated one from the Alexandria database", "space_group": "C2/m", "cell": {"a": 14.179, "b": 8.595, "c": 8.587, "beta": 126.54}, "sites": [["Rb", "4i", 0.2456, 0, 0.7555], ["Pa", "2a", 0, 0, 0], ["I", "8j", 0.0415, 0.2501, 0.2873], ["Br", "4i", 0.2383, 0, 0.1598]]}}, "notes_on_the_results": {"notes": ["DFT reaches this structure both by itself and after a learned potential has taken the relaxation's first steps. No distortion of lower symmetry was looked for, except any that an order of spins or orbitals brings, so the crystal may be unstable against one.", "The formation energy is relative to bcc Rb, tetragonal Pa, solid I₂ and solid Br₂.", "The magnetic order is undecided, since the lowest states are too close to rank with confidence. The spins lie 8.0 Å or more apart and hardly couple, so they would be paramagnetic at all but the lowest temperatures.", "The gap depends on the order: in r²SCAN+rVV10 and on the same k-points, another state, with a net moment of 1.0 μB per formula unit, has a gap that is 0.07 eV narrower."]}, "run_times": {"relaxation_and_ground_state": ["The learned potential PET-MAD, first guess at the structure, which DFT may not use (9 atoms): 13 s on 4 vCPUs (AMD EPYC).", "r²SCAN+rVV10 single point, 8 runs (9 atoms): from 11 s (3×3×3 k-mesh, light settings) to 28 s (36 k-points, spin-polarised, light settings) on 4 vCPUs (Intel Xeon), summing to 2.9 min.", "r²SCAN+rVV10 single point, 4 runs (18 atoms, spin-polarised, light settings): from 7 s (18 k-points) to 22 s (16 k-points) on 16 vCPUs, summing to 55 s.", "r²SCAN+rVV10 relaxation, 6 runs (spin-polarised): from 5 s (9 atoms, 16 k-points, 2 steps) to 52 s (18 atoms, 64 k-points, 2 steps) on 16 vCPUs, summing to 2.3 min.", "r²SCAN+rVV10 single point with band energies, 3 runs (18 atoms, spin-polarised): from 17 s (8 k-points, bands at 11 k-points) to 50 s (64 k-points, bands at 64 k-points) on 16 vCPUs, summing to 1.9 min.", "r²SCAN+rVV10+SOC single point with band energies, 2 runs (18 atoms, 8 k-points): 42 s (with a search for the band edges over many further k-points) and 98 s (bands at 11 k-points) on 16 vCPUs (Intel Xeon).", "Together these used 2.2 vCPU-hours."]}}